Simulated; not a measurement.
{"formula": "Rb2KNpF8", "space_group": "I-4m2", "property": "magnetic ground state among collinear orders", "method": {"name": "r²SCAN", "program": "dft", "known_error": "On compounds of Ce, Yb and the actinides in our tests, it told rightly whether a magnet has a net moment or is an antiferromagnet in 29 of 41, and gave moments to 30 of 43 that have no magnetic order."}, "notes": ["The moments are spins alone, and a site's is that within a sphere whose radius is about 0.4 of its atom's shortest bond.", "The values with spin–orbit coupling rest on a further run, with no atom moved and the spins started along c. All the others leave it out. A small change in an actinide's spin doesn't show that the coupling matters little.", "A partly filled 5f shell has several states in r²SCAN, and a calculation can end in one that is up to 0.1 eV per atom above the lowest, with another gap and another ranking of the magnetic orders.", "The moments on neptunium are the spins alone, without the orbital moment, which opposes the spin and is usually as large or larger. The real moments on neptunium, and their order, may be quite different, or they may vanish.", "r²SCAN puts the filled 5f levels of neptunium too high and the empty ones too low, so the real gap may be much wider than r²SCAN's, as it was by 1.5 to 2 eV in our tests of three dioxides."], "caution": "Some of these results are doubtful; see the notes after them.", "values": {"magnetic_order": "ferromagnetic", "kind_of_order_is_decided_in_this_method": false, "net_moment_μB_per_formula_unit": 2.0, "magnetisation_T": 0.11, "site_moments_μB": {"Np": 1.79}, "with_spin_orbit": {"sizes_of_spin_moments_μB": {"Np": 1.68}, "net_spin_moment_μB_per_formula_unit": 1.88}, "without_it_on_the_same_k_points": {"sizes_of_spin_moments_μB": {"Np": 1.79}, "net_spin_moment_μB_per_formula_unit": 2.0}}, "structure": {"cell": {"a": 6.121, "c": 11.806}, "sites": [["Rb", "2a", 0, 0, 0], ["Rb", "2c", 0, 0.5, 0.25], ["K", "2b", 0, 0, 0.5], ["Np", "2d", 0, 0.5, 0.75], ["F", "16j", 0.2039, 0.2914, 0.6424]], "relaxed_in": "r²SCAN", "starting_structure": "a calculated one from the Alexandria database"}, "ground_state": {"method": "r²SCAN", "program": "dft", "energy_above_hull_meV_per_atom": 3}, "notes_on_the_results": {"notes": ["The lowest orders that were compared lie within 1 meV per magnetic atom of each other, so in this method the crystal would order only below about 10 K, if at all, unless other pairs of spins couple more strongly.", "The magnetic order is undecided, since the lowest states are too close to rank with confidence. One of them has opposed spins and no net moment, and the values are for another.", "This is the lowest state found from ten collinear starts. With the two compared states relaxed and with the full k-points, the best other state, in which the share of Np–Np pairs that are opposed is all at 6.12 Å and half at 7.32 Å, lies within 0.1 meV per Np of it.", "Parallel spins gain 219 meV per Np on leaving the crystal's symmetry, under which the electrons share a degenerate level's orbitals equally. That comes from filling some of those orbitals rather than others, together with the distortion, and mostly from the filling if the atoms hardly move.", "Spin–orbit coupling, which the search of orders leaves out, splits an f shell's levels by itself, so the real crystal may gain nothing by distorting."]}}